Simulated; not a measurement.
{"material": "amorphous Si₂N₂O", "defect": "interstitial F", "method": "These results are calculated by density functional theory, in the hybrid HSE06 unless a key names another functional. The film is modelled by 6 periodic cells, with no surface, which were chosen from 32 for a low energy, a wide gap and few dangling bonds. First the learned potential PET-MAD-S 1.6 quenched 1 from the melt at about 60 K/ps, with springs to keep hot anions from pairing; learned NEP potentials quenched 5 from the melt at about 4 K/ps and a chosen density, with springs against gas molecules, and the learned PET-MAD-S 1.6 annealed those. r²SCAN then aged each by keeping whichever of over 100 local disturbances lowered it, and r²SCAN+rVV10 relaxed it to zero stress. Plain r²SCAN then relaxed its atoms once more. Each site is a random hollow of a cell. The film only relaxes about the defect, and isn't melted or annealed with it, so an impurity that was there during growth may be bonded otherwise. The search can move the defect by a bond or more, and to another place at each charge. Our plane-wave PAW DFT code relaxed each charge at fixed volume and spin, first in r²SCAN (500 eV) from distorted starts and from the neighbouring charges' structures, and then in HSE06 (450 eV) from the best of those, at the k-point (¼, ¼, ¼), with Γ too for the band edges. Spin–orbit coupling and zero-point motion are left out. Charged cells have Kumagai and Oba's correction, and vertical levels that of Gake et al., both in our own code, with the film's dielectric constants from perturbation theory in r²SCAN, at Γ in one to three of its cells.", "known_error": "In our tests, mostly on vacancies, H and main-group guests in oxides and nitrides, a site's thermodynamic level in HSE06 moved by 0.05 eV in VASP at the same structures (root mean square), by 0.2 in a cell four times as large, and by 0.2 with 60% more starts, which moved a mean of six sites by 0.1. Most hardly moved, and a few by 1 eV or more. Those starts moved HSE06's vertical levels by 0.4 eV, and formation energies in both HSE06 and r²SCAN by 0.2, apart from two sites in Si₃N₄. Where we compared them, HSE06's gaps of such cells lay from about 1.5 eV under measured ones (SiO₂ and AlN) to about 1 over (Nb₂O₅), so whether a level near an edge is in a real film's gap isn't settled.", "check_against_measurements": "We found no measured level of an identified defect in an amorphous nitride. In HSE06, eleven vertical levels in amorphous oxides were 0.9 eV from measured absorption, photoemission and detrapping energies (root mean square), which misses our bar of 0.6, though an absorption also has the attraction that these leave out. The error in a change was 1.2 eV, against 2.1 for predicting none. HSE06's thermodynamic levels in two silicate glasses failed against redox potentials in melts: under 80% of pairs were in order, and changes were worse than predicting none. A melt compensates each charge and these cells don't, and the errors follow the defect's charge, by about 1 eV for each unit.", "warnings": [], "definitions": "A level is the Fermi level at which two relaxed charges are equal in energy, whatever barrier lies between them. A vertical level keeps the atoms of its first charge, and has no attraction between electron and hole. Each method's edges are its own highest filled and lowest empty levels of the same cell with nothing added. They can be tail states, and they and the film's own traps can lie on the miscoordinated atoms that a fast quench leaves. U is the level at which a charge gains an electron less that at which it loses one. It is given only at sites where every carrier is on or beside the defect, so its mean needn't be the difference of the mean levels. A carrier counts as spread if under about half of it lies in a sphere of 15 atoms' volume. So small a cell can't hold a shallow, hydrogen-like state. A state with no unpaired electron is spin-restricted. Each method has its own state of each charge, which is the lowest that it found, except that one with a spread carrier has to be 0.7 eV lower to count, and one with a carrier trapped elsewhere 0.5 eV. Charges that weren't tried can be lower, as the film itself can trap further carriers. A bond is any contact within 0.45 Å of the covalent radii's sum that no third atom bridges at over 80°. Formation energies have the Fermi level at the method's own valence edge, and exchange atoms with F₂ molecules. They leave out what the glass itself gained, where undoing the defect shows a gain.", "charges_tried": ["0", "−1"], "sites": 6, "levels": [{"charges": "0/−1", "above_valence_edge_in_hse06_ev": {"mean": 0.98, "standard_deviation": 0.29, "sites": 6}, "below_conduction_edge_in_hse06_ev": {"mean": 3.7, "standard_deviation": 0.3, "sites": 6}, "above_valence_edge_by_site_in_hse06_ev": [1.31, 1.36, 0.81, 0.68, 0.93, 0.79], "above_valence_edge_where_all_carriers_are_on_or_beside_the_defect_in_hse06_ev": {"mean": 0.79, "sites": 1}, "above_valence_edge_in_r2scan_ev": {"mean": 0.43, "standard_deviation": 0.28, "sites": 6}, "notes_on_hse06": ["At 5 of the 6 sites a carrier lies mainly on the film's atoms beyond the defect's first neighbours at charge 0, in a trap that the film has anyway or that the defect made.", "At 1 of the 6 sites the spin changes on the atoms beside the F, and hardly on the F itself."]}], "vertical_levels": [{"from_charge": "0", "to_charge": "−1", "above_valence_edge_in_hse06_ev": {"mean": 2.03, "sites": 1}, "below_conduction_edge_in_hse06_ev": {"mean": 2.59, "sites": 1}, "above_valence_edge_by_site_in_hse06_ev": [null, null, null, null, null, 2.03], "notes_on_hse06": ["At 5 of the 6 sites there is no value, as a carrier lay away from the defect, the orbital nearest the gap wasn't the defect's, the changed state wasn't found on it, or a calculation failed. The mean leaves such sites out."]}], "states_in_hse06": [{"charge": "0", "sites_by_where_its_carriers_lie": {"some trapped elsewhere in the film": 5, "on or beside the defect": 1}, "sites_where_it_is_the_lowest_of_the_charges_tried_somewhere_in_the_gap": 6, "sites_by_unpaired_electrons": {"1": 6}, "sites_by_element_with_most_spin": {"N": 6}, "the_guests_spin_and_bonds_are_of": "the 1 of these sites with no carrier elsewhere", "spin_on_the_added_F_where_the_state_has_unpaired_electrons": {"mean": 0.05, "sites": 1}, "bonds_of_the_added_F": {"Si": {"mean_number": 1.0, "mean_length_angstrom": 1.61}}, "formation_energy_in_hse06_ev": {"mean": -2.1, "standard_deviation": 0.74, "sites": 6}, "formation_energy_in_r2scan_ev": {"mean": -2.39, "standard_deviation": 0.68, "sites": 6}}, {"charge": "−1", "sites_where_it_is_the_lowest_of_the_charges_tried_somewhere_in_the_gap": 6, "sites_by_unpaired_electrons": {"0": 6}, "bonds_of_the_added_F": {"Si": {"mean_number": 1.0, "mean_length_angstrom": 1.62}}, "formation_energy_in_hse06_ev": {"mean": -1.12, "standard_deviation": 0.79, "sites": 6}, "formation_energy_in_r2scan_ev": {"mean": -1.96, "standard_deviation": 0.77, "sites": 6}}], "film": {"cells": 6, "atoms_in_a_cell": {"N": 44, "O": 22, "Si": 44}, "atoms_of_all_its_cells_by_number_of_bonds_in_r2scan": {"N": {"2": 3, "3": 257, "4": 4}, "O": {"2": 128, "3": 4}, "Si": {"4": 259, "5": 5}}, "density_in_r2scan_rvv10_g_per_cm3": 2.84, "static_dielectric_constant_in_r2scan": 6.31, "electronic_dielectric_constant_in_r2scan": 3.33, "gap_in_hse06_ev": 4.68, "gap_in_r2scan_ev": 3.73, "cells_found_to_trap_one_hole_stably_with_nothing_added_in_hse06": "6 of 6", "level_of_that_hole_above_valence_edge_in_hse06_ev": {"mean": 0.44, "standard_deviation": 0.3, "sites": 6}, "cells_found_to_trap_one_electron_stably_with_nothing_added_in_hse06": "6 of 6", "level_of_that_electron_above_valence_edge_in_hse06_ev": {"mean": 3.75, "standard_deviation": 0.5, "sites": 6}}, "run_times": ["a batch of r²SCAN relaxations in our DFT code, 58 runs (110 to 111 atoms): 11 to 1,016 s each on 16 vCPUs (AMD EPYC).", "a batch of r²SCAN single points in our DFT code, 6 runs (110 atoms): 8 to 13 s each on 16 vCPUs (AMD EPYC).", "a batch of HSE06 relaxations in our DFT code, 25 runs (2 to 111 atoms): 12 to 610 s each on 16 vCPUs (AMD EPYC).", "a batch of HSE06 single points in our DFT code, 7 runs (110 to 111 atoms): 23 to 65 s each on 16 vCPUs (AMD EPYC)."]}